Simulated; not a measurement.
{"formula": "Ti3TaN4", "space_group": "Pm-3m", "property": "plasma frequency and Fermi velocity", "method": {"name": "r²SCAN", "program": "The DFT code and BoltzTraP2 26.3.1", "known_error": "In our tests on 28 metals, its plasma frequencies missed the measured ones by 13% in the median and were mostly too high, most of all in the magnets Fe and FeSn, at 1.7 and 2.6 times the measured."}, "notes": ["BoltzTraP2 interpolated the bands from 650 irreducible k-points. The sums over the Fermi surface are at 300 K, without spin–orbit coupling. The plasma frequency is Drude's, unscreened. All electrons are taken to have one mean free path λ, which isn't calculated. Correlations that make electrons heavier are left out."], "structure": {"cell": {"a": 4.28}, "sites": [["Ti", "3c", 0, 0.5, 0.5], ["Ta", "1a", 0, 0, 0], ["N", "1b", 0.5, 0.5, 0.5], ["N", "3d", 0.5, 0, 0]], "relaxed_in": "r²SCAN", "starting_structure": "an ordered model of a disordered alloy, made by putting other elements into a structure from the Materials Project or the Crystallography Open Database and relaxing it with the learned potential PET-OMat"}, "values": {"plasma_frequency_eV": 8.55, "rms_fermi_velocity_1e5_m_per_s": 8.06, "resistivity_times_mean_free_path_1e-16_ohm_m2": 5.54}, "ground_state": {"method": "r²SCAN", "program": "dft", "energy_above_hull_meV_per_atom": 64, "magnetic_order": "none"}, "run_times": {"this_property": ["r²SCAN single point with band energies, 6 runs (8 atoms, 9×9×9 k-mesh): from 7 s (bands at 56 k-points) to 12 s (bands at 320 k-points) on 4 vCPUs (AMD EPYC), summing to 57 s.", "r²SCAN single point with band energies (8 atoms, 9×9×9 k-mesh, bands at 650 k-points): 8 s on 16 vCPUs (AMD EPYC).", "BoltzTraP2, band interpolation and Boltzmann transport, 4 runs (8 atoms, 6 bands): from 10 s (110 irreducible k-points) to 16 s (650 irreducible k-points) on 4 vCPUs (AMD EPYC), summing to 52 s.", "Together these used 9.4 vCPU-minutes."]}}